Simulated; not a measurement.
{"formula": "CuInAl4S8", "space_group": "R3m", "property": "second-order optical susceptibility", "method": {"name": "r²SCAN perturbation theory to third order, for the electrons at low frequency with the ions held", "program": "The DFT code, with our own scripts for the figures over directions", "known_error": "In our tests on CdTe, ZnGeP₂, GaAs and ZnO, whose gaps in r²SCAN are under 1.5 eV, the largest entries were 1.2, 1.2, 1.35 and 3.2 times those measured with infrared light (ZnO's by Zu et al., arXiv:2304.14532), and a smaller entry was far rougher."}, "notes": ["The response has local fields but no excitons, and keeps r²SCAN's own gap, which is about 1.3 eV on its k-mesh, though a mesh can miss the band edges.", "d is half of χ⁽²⁾, in Voigt's notation with x along a and z along c. Symmetry, and Kleinman's at low frequency, gives the entries that aren't listed, and all change sign in the inverted crystal.", "A powder's d is Kurtz and Perry's root mean square over orientations, which ignores phase matching. The largest d is a size, without its sign.", "Copper's filled 3d levels lie too high in r²SCAN, which often makes the gap far too narrow, so the electrons' response may be several times too large.", "The remaining notes are on the crystal's structure and ground state.", "r²SCAN puts Cu's and Ag's filled d levels too high, so such a compound's gap is typically 0.6 to 1.1 eV too narrow, and can close."], "structure": {"cell": {"a": 7.128, "c": 17.661}, "sites": [["Cu", "3a", 0, 0, 0], ["In", "3a", 0, 0, 0.3699], ["Al", "3a", 0, 0, 0.7504], ["Al", "9b", 0.1571, 0.8429, 0.21], ["S", "3a", 0, 0, 0.1311], ["S", "3a", 0, 0, 0.6179], ["S", "9b", 0.1605, 0.8395, 0.4658], ["S", "9b", 0.1705, 0.8295, 0.9499]], "relaxed_in": "r²SCAN", "starting_structure": "a calculated one from the Materials Project"}, "values": {"powder_d_pm_per_V": 7.13, "largest_d_with_pump_and_harmonic_polarised_alike_pm_per_V": 10.7, "light_polarised_for_that_d": "at θ = 69° from z and φ = 30° from x", "d_pm_per_V": {"d22": -7.53, "d33": -5.4, "d31": 5.15}, "refractive_indices_for_light_polarised": {"across c": 2.514, "along c": 2.535}, "miller_ratio_pm_per_V": 0.046}, "ground_state": {"method": "r²SCAN", "program": "dft", "energy_above_hull_meV_per_atom": 29, "magnetic_order": "none"}, "notes_on_the_results": {"notes": ["Miller's ratio is the powder's d over the cube of the mean linear susceptibility. The run bounds its own numerical error at 0.02 pm/V in an entry of d."]}, "run_times": {"this_property": ["r²SCAN DFPT Raman tensors and χ⁽²⁾ with their ground state (14 atoms, 4×4×4 k-mesh, 7×7×7 k-mesh for the density and further k-points of its own for the field's response): 3.0 min on 16 vCPUs (Intel Xeon)."]}}